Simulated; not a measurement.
{"formula": "BaCrIO6", "space_group": "P312", "property": "refractive index and optical absorption", "method": {"name": "r²SCAN by independent particles, moved to HSE06's gap, without excitons, local fields, phonons or spin–orbit coupling", "program": "dft", "known_error": "We have no test on magnets, and in our tests on 54 other crystals with direct gaps over 1.2 eV, it missed the refractive index measured below the gap by 3% on average."}, "notes": ["In a magnet one shift for all transitions is crude, and those within an ion's own shell, which colour many such crystals, are missing. If p, d or f levels of I form a band edge, spin–orbit coupling mixes them, which can brighten a weak or forbidden transition, though not one that parity forbids, and can shrink the spread between polarisations.", "The onsets share the error of HSE06's gap. In our tests on 44 magnetic insulators of 3d metals, HSE06 missed the measured gap, mostly an edge of absorption, by 0.7 eV on average, and was usually too wide.", "The remaining notes are on the crystal's structure and ground state.", "r²SCAN can choose the wrong magnetic order, or give one to a crystal that really has none."], "caution": "Some of these results are doubtful; see the notes after them.", "values": {"refractive_index_at_long_wavelengths": 1.86, "electronic_permittivity": 3.47, "refractive_index_at_589_nm": 1.9, "refractive_index_at_589_nm_by_polarisation": {"across c": 1.93, "along c": 1.82}, "birefringence_at_long_wavelengths": 0.096, "birefringence_at_589_nm": 0.116, "abbe_number": 32, "onset_of_direct_absorption_at_1_per_μm_eV": 3.84, "onset_above_band_gap_eV": 0.29, "onset_of_direct_absorption_at_10_per_μm_eV": 4.34, "direct_absorption_at_589_nm_per_μm": 0, "efficiency_of_an_ideal_solar_cell_0.5_μm_thick_by_direct_absorption_percent": 0.2}, "structure": {"cell": {"a": 5.171, "c": 5.796}, "sites": [["Ba", "1a", 0, 0, 0], ["Cr", "1d", "1/3", "2/3", 0.5], ["I", "1f", "2/3", "1/3", 0.5], ["O", "6l", 0.3876, 0.0131, 0.6855]], "relaxed_in": "r²SCAN", "starting_structure": "a calculated one from the Alexandria database"}, "ground_state": {"method": "r²SCAN", "program": "dft", "energy_above_hull_meV_per_atom": 85, "magnetic_order": "antiferromagnetic"}, "notes_on_the_results": {"notes": ["Every transition is moved up by 1.69 eV, which makes the least direct gap 3.67 eV, as in HSE06. The band gap in HSE06 is 3.55 eV, and without phonons nothing is absorbed between the two.", "The transition across r²SCAN's least direct gap is forbidden or nearly so: its Kane energy 2|p|²/m is under 0.01 eV. The first transition at that point whose mean Kane energy is 1 eV or more lies 2.67 eV higher.", "Some polarisation reaches 1 per μm at 3.81 eV, and at 4.35 eV all of them do, a spread of 0.54 eV. By axis, it is first reached at 3.81 eV across c and 4.35 eV along c.", "Up to 11 eV, the mean ε₂, smoothed by 0.1 eV, has 5 peaks, of which the lowest in energy and the most prominent are 1.4 at 4.4 eV, 3.4 at 7.0 eV, 3.5 at 8.4 eV and 3.4 at 9.1 eV.", "The order of its spins splits polarisations that the given structure makes alike, so the spread of the onsets is unsure, and the birefringence may owe something to that order.", "The remaining notes are on the crystal's structure and ground state.", "A non-collinear magnetic order, of which none was calculated, is likely to be lower.", "Without a U, the gap in r²SCAN of a compound with moments on an open d shell can be several times too narrow."]}, "run_times": {"this_property": ["HSE06 single point with band energies (18 atoms, 36 k-points, bands at 5 k-points, spin-polarised): 58 s on 16 vCPUs (AMD EPYC).", "r²SCAN single point with independent-particle optics (18 atoms, 256 k-points, 154 bands, k·p interpolation between the k-points, spin-polarised): 1.7 min on 16 vCPUs (AMD EPYC).", "r²SCAN single point with independent-particle optics (18 atoms, 256 k-points, 1 k-point for the optics, 47 empty bands, spin-polarised): 68 s on 16 vCPUs (AMD EPYC).", "Together these used 61 vCPU-minutes."]}}